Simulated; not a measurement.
{"material": "amorphous SiO₂/largely crystalline HfO₂ with an oxide layer of Ti, at 3.6×10¹⁴ cations/cm²", "family": "thinner and thicker dipole layers between amorphous silica and largely crystalline hafnia", "design": {"dopant": "Ti", "codopant": null, "share": 50, "cations": 4}, "added_cations_1e14_per_cm2": {"Ti": 3.63}, "method": "Learned potentials made this structure. NEP89 quenched the two films, and PET-MAD relaxed them, and then, with every mass set to 25 u, melted the middle of the stack at 5000 K, held it at 3200 K for 4.5 ps, cooled it to 1400 K in 9 ps and then to 100 K, and relaxed it. r²SCAN at 500 eV (PAW, Γ point, dipole correction) then relaxed it for up to 12 steps, towards 0.12 eV/Å. Atoms tagged 0 stayed where the potentials put them, and those tagged 2 moved as one body. The undoped stacks' and crystalline oxides' values were calculated beforehand in the DFT code, with the same PAW files. A threshold shift is the vacuum step of a blank, which is the same stack with a layer of HfO₂, less this stack's. The blank's layer has as many cations as this one. What HSE06 adds to the blank is taken from a blank with eight. No cell was tested for whether bonds still join the silica to the hafnia.", "check_against_measurements": "At this dose the method failed its check. With La, Al and Y, mean shifts from the blank were 0.165 V off, where predicting no shift gives 0.166, though the three came out in the measured order. From the stack with no layer, which wasn't the check's zero, they were 0.05 V off. The measured values were interpolated or scaled from other doses, and the other elements and quantities are unchecked at this one. Measured with Ti alone, in other stacks: about +0.25 V for 1 nm of its oxide (Maeng et al., Applied Physics Letters 96, 082905, 2010).", "limits": "There is no silicon channel, gate metal or fixed charge, and the layer was put at the interface by hand. The potentials have no explicit long-range electrostatics. PET-MAD's energies favour large dipoles more than r²SCAN's do, so it probably exaggerates differences between layers. The slab's free faces can set its gap. The melt's height is fixed by an assumed volume for each oxide, which the added thickness mostly repeats.", "note": "This is one small glass. Its step scatters from glass to glass by 0.6 to 1.2 V, depending on the layer, so only the mean of many is a prediction. A state's shares are as the DFT code divides it among the atoms, and another division would give other shares.", "zero_of_the_shifts": "The blank only adds HfO₂ to HfO₂, which should shift nothing, yet its vacuum step lies 0.21 ± 0.05 V from that of the stack with no layer, for an unknown cause. So the zero of these shifts is unsure by about that much, and those from the blank were mostly more negative than the measured ones. This layer's mean shift is negative from the blank and positive from the stack with no layer, so the calculation doesn't show which way it moves a threshold.", "threshold_shift_of_all_cells_V": {"mean": -0.083, "standard_error": 0.065, "cells": 126, "mean_from_the_stack_with_no_layer": 0.122}, "r2SCAN": {"vacuum_step_hafnia_less_silica_eV": -0.869, "slab_gap_eV": 2.971, "highest_filled_state_shares": {"Si": 0.0, "O": 0.94, "Hf": 0.06, "Ti": 0.0}, "lowest_empty_state_shares": {"Si": 0.0, "O": 0.2, "Hf": 0.02, "Ti": 0.77}, "threshold_shift_V": -0.994, "largest_force_left_eV_per_angstrom": 0.079, "dopants": {"Ti": {"effective_coordination_number": 4.34, "oxygen_bond_angstrom": 1.857, "share_of_its_oxygens_on_Si": 0.33, "share_of_its_oxygens_on_Hf": 0.6}}, "Si_O_Si_bridges": 45, "oxygens_on_one_Si": 6, "O_O_bonds": 0}, "structure_from_the_learned_potentials": {"cell_angstrom": [10.5, 10.5, 28.0], "elements": "Si O Si O O O O O O Si O O O O Si Si O Si O Si O O O O Si O Si Si O O Si O O Si Si Si O O O Si O Si O O O Si Si Si Si O O O O O O O O O O O Si Si O O Si O O Si O O O O Hf O O O O O O O O O O O Hf Hf Hf O Hf O O O O O Hf Hf O O Hf O Hf O O O Hf O O O O Hf Hf O O Hf O O O O Hf Hf O O Hf Hf O O Hf O O Hf O O O Hf Hf O O O Hf O Hf O Hf O O O Ti O Ti O O Ti O O Ti O", "tags": "111010101100101011100001100001100000100110101101111001101110001000011100111121222112111212221112212122221211222122212111211211122111122112212222111111111111", "positions_angstrom": [[6.921, 0.395, 11.556], [0.028, 0.72, 10.415], [2.649, 8.533, 11.791], [9.895, 1.526, 6.353], [5.827, 6.817, 12.518], [2.95, 8.216, 5.631], [6.992, 9.773, 12.718], [3.954, 6.67, 9.056], [7.897, 1.594, 12.032], [0.327, 0.153, 11.919], [7.539, 0.433, 5.584], [5.524, 9.154, 5.556], [10.052, 5.816, 11.349], [8.316, 4.594, 7.996], [8.323, 8.828, 12.786], [4.426, 3.384, 8.879], [5.997, 3.319, 12.489], [7.214, 4.577, 9.21], [1.824, 2.526, 10.626], [0.412, 2.685, 6.896], [1.203, 8.597, 7.542], [1.874, 0.763, 8.52], [1.94, 2.366, 6.48], [7.046, 5.9, 10.124], [6.639, 7.112, 11.131], [10.326, 4.081, 6.331], [7.068, 9.426, 6.026], [8.041, 10.284, 8.626], [0.317, 2.795, 8.525], [5.834, 8.127, 10.105], [1.772, 2.615, 12.23], [9.375, 7.399, 7.576], [2.1, 6.208, 7.125], [9.219, 7.242, 5.959], [4.06, 9.236, 6.285], [2.875, 1.327, 7.33], [1.254, 3.967, 12.906], [3.12, 4.274, 8.55], [8.546, 5.795, 5.634], [7.544, 3.171, 11.923], [4.256, 8.771, 15.468], [1.636, 7.568, 6.352], [8.072, 7.755, 11.6], [5.764, 4.244, 8.525], [7.617, 3.46, 10.324], [4.801, 2.438, 11.844], [8.265, 1.59, 6.461], [4.425, 8.192, 9.307], [0.623, 6.745, 10.614], [4.42, 3.082, 10.447], [7.494, 10.319, 10.144], [0.289, 7.352, 5.426], [3.415, 0.221, 6.286], [8.572, 3.989, 12.832], [3.423, 8.848, 10.408], [9.588, 9.929, 8.29], [5.662, 6.385, 16.421], [5.374, 0.937, 11.563], [9.61, 9.768, 12.456], [7.849, 1.303, 8.04], [10.303, 8.498, 8.34], [2.657, 5.803, 8.6], [1.375, 5.832, 9.545], [7.112, 9.356, 7.658], [8.732, 4.411, 6.452], [4.313, 8.902, 7.837], [8.168, 8.371, 5.425], [0.972, 1.689, 9.511], [1.688, 9.805, 11.988], [10.496, 8.048, 9.88], [4.19, 2.051, 7.976], [7.878, 3.098, 5.96], [4.505, 10.021, 17.194], [0.839, 8.563, 14.758], [9.977, 6.379, 16.719], [0.705, 8.539, 18.751], [0.807, 4.324, 22.574], [7.858, 8.61, 18.833], [4.308, 4.324, 22.575], [0.808, 9.573, 22.575], [9.56, 1.914, 20.565], [9.788, 3.591, 16.795], [2.455, 6.173, 16.986], [7.808, 9.572, 22.574], [7.839, 10.051, 17.448], [4.18, 5.021, 16.703], [6.091, 7.282, 18.348], [4.31, 9.572, 22.575], [2.543, 7.473, 18.481], [6.059, 9.89, 20.755], [6.057, 1.917, 20.566], [9.56, 9.889, 20.754], [7.775, 0.811, 18.984], [3.25, 1.25, 16.77], [0.752, 4.785, 17.233], [2.558, 8.422, 22.146], [4.305, 7.132, 22.512], [2.275, 3.66, 16.344], [9.559, 3.173, 22.148], [6.141, 0.856, 16.988], [4.309, 5.757, 21.045], [7.811, 4.323, 22.575], [7.811, 7.131, 22.515], [4.31, 1.883, 22.522], [9.425, 7.298, 18.481], [2.558, 4.642, 20.756], [4.815, 3.355, 15.583], [4.262, 8.56, 18.547], [9.559, 4.637, 20.752], [6.059, 3.172, 22.148], [9.559, 8.422, 22.146], [7.673, 3.275, 18.401], [0.809, 7.131, 22.519], [4.31, 0.51, 21.049], [2.553, 7.168, 20.561], [4.35, 6.056, 18.791], [0.809, 1.882, 22.521], [2.744, 0.456, 14.459], [4.973, 7.138, 14.373], [3.244, 2.405, 15.151], [2.56, 1.92, 20.567], [4.296, 0.783, 18.961], [9.477, 2.396, 18.328], [2.559, 3.174, 22.15], [1.088, 0.684, 18.814], [2.258, 9.335, 16.87], [2.69, 2.223, 18.475], [6.06, 4.64, 20.757], [6.06, 7.165, 20.563], [6.065, 2.229, 18.491], [7.765, 6.113, 18.842], [0.722, 5.995, 18.942], [3.831, 5.725, 14.714], [7.81, 0.507, 21.048], [0.808, 5.759, 21.045], [4.355, 3.413, 18.254], [10.213, 6.06, 14.201], [7.809, 1.881, 22.517], [0.81, 0.51, 21.048], [8.44, 8.196, 14.263], [7.811, 5.756, 21.046], [9.562, 7.165, 20.563], [6.059, 8.422, 22.145], [2.56, 9.894, 20.758], [0.945, 3.294, 18.677], [9.485, 8.792, 16.849], [10.14, 4.913, 12.901], [9.626, 0.723, 17.142], [9.92, 7.591, 15.239], [1.732, 7.212, 11.685], [6.252, 8.87, 16.994], [0.61, 9.927, 17.564], [3.468, 8.354, 13.189], [0.742, 1.48, 12.788], [2.579, 9.265, 14.769], [3.391, 2.471, 12.771]]}, "structure_after_r2SCAN": {"cell_angstrom": [10.5, 10.5, 28.0], "elements": "Si O Si O O O O O O Si O O O O Si Si O Si O Si O O O O Si O Si Si O O Si O O Si Si Si O O O Si O Si O O O Si Si Si Si O O O O O O O O O O O Si Si O O Si O O Si O O O O Hf O O O O O O O O O O O Hf Hf Hf O Hf O O O O O Hf Hf O O Hf O Hf O O O Hf O O O O Hf Hf O O Hf O O O O Hf Hf O O Hf Hf O O Hf O O Hf O O O Hf Hf O O O Hf O Hf O Hf O O O Ti O Ti O O Ti O O Ti O", "tags": "111010101100101011100001100001100000100110101101111001101110001000011100111121222112111212221112212122221211222122212111211211122111122112212222111111111111", "positions_angstrom": [[6.954, 0.412, 11.56], [0.033, 0.748, 10.415], [2.679, 8.562, 11.75], [9.895, 1.526, 6.353], [5.992, 6.837, 12.422], [2.95, 8.216, 5.631], [7.043, 9.776, 12.71], [3.954, 6.67, 9.056], [7.924, 1.615, 12.032], [0.38, 0.193, 11.911], [7.539, 0.433, 5.584], [5.524, 9.154, 5.556], [10.055, 5.813, 11.319], [8.316, 4.594, 7.996], [8.392, 8.85, 12.723], [4.426, 3.384, 8.879], [6.02, 3.328, 12.482], [7.218, 4.582, 9.197], [1.862, 2.526, 10.603], [0.412, 2.685, 6.896], [1.203, 8.597, 7.542], [1.874, 0.763, 8.52], [1.94, 2.366, 6.48], [7.12, 5.963, 10.016], [6.739, 7.167, 11.025], [10.326, 4.081, 6.331], [7.068, 9.426, 6.026], [8.041, 10.284, 8.626], [0.317, 2.795, 8.525], [5.862, 8.158, 10.048], [1.816, 2.641, 12.205], [9.375, 7.399, 7.576], [2.1, 6.208, 7.125], [9.219, 7.242, 5.959], [4.06, 9.236, 6.285], [2.875, 1.327, 7.33], [1.313, 4.014, 12.836], [3.12, 4.274, 8.55], [8.546, 5.795, 5.634], [7.57, 3.194, 11.938], [4.514, 8.927, 15.294], [1.636, 7.568, 6.352], [8.161, 7.849, 11.47], [5.764, 4.244, 8.525], [7.617, 3.5, 10.342], [4.847, 2.446, 11.815], [8.265, 1.59, 6.461], [4.436, 8.188, 9.289], [0.636, 6.76, 10.62], [4.45, 3.077, 10.43], [7.508, 10.338, 10.144], [0.289, 7.352, 5.426], [3.415, 0.221, 6.286], [8.586, 4.02, 12.85], [3.421, 8.861, 10.352], [9.588, 9.929, 8.29], [5.932, 6.534, 16.224], [5.404, 0.941, 11.564], [9.667, 9.817, 12.455], [7.849, 1.303, 8.04], [10.303, 8.498, 8.34], [2.657, 5.803, 8.6], [1.393, 5.844, 9.56], [7.112, 9.356, 7.658], [8.732, 4.411, 6.452], [4.313, 8.902, 7.837], [8.168, 8.371, 5.425], [0.982, 1.698, 9.508], [1.749, 9.86, 11.945], [10.517, 8.058, 9.873], [4.19, 2.051, 7.976], [7.878, 3.098, 5.96], [4.81, 10.179, 17.009], [1.058, 8.643, 14.586], [10.255, 6.522, 16.559], [0.976, 8.735, 18.575], [1.12, 4.517, 22.364], [8.153, 8.803, 18.631], [4.622, 4.517, 22.364], [1.121, 9.766, 22.364], [9.873, 2.108, 20.355], [10.129, 3.716, 16.552], [2.746, 6.327, 16.804], [8.121, 9.765, 22.364], [8.125, 10.217, 17.233], [4.467, 5.158, 16.544], [6.382, 7.456, 18.149], [4.623, 9.766, 22.364], [2.822, 7.652, 18.274], [6.372, 10.083, 20.544], [6.37, 2.11, 20.355], [9.873, 10.082, 20.544], [8.085, 0.997, 18.76], [3.515, 1.372, 16.611], [1.05, 4.943, 17.06], [2.871, 8.615, 21.935], [4.618, 7.326, 22.302], [2.575, 3.794, 16.226], [9.872, 3.366, 21.937], [6.437, 1.008, 16.778], [4.622, 5.951, 20.834], [8.124, 4.516, 22.365], [8.124, 7.324, 22.305], [4.623, 2.076, 22.311], [9.709, 7.48, 18.294], [2.871, 4.835, 20.546], [5.086, 3.455, 15.436], [4.556, 8.724, 18.351], [9.873, 4.83, 20.542], [6.372, 3.365, 21.938], [9.873, 8.615, 21.935], [7.98, 3.449, 18.16], [1.122, 7.324, 22.308], [4.623, 0.704, 20.839], [2.866, 7.361, 20.35], [4.654, 6.228, 18.586], [1.123, 2.075, 22.31], [2.941, 0.56, 14.333], [5.201, 7.252, 14.258], [3.501, 2.534, 15.023], [2.874, 2.113, 20.356], [4.614, 0.959, 18.754], [9.773, 2.556, 18.107], [2.872, 3.367, 21.939], [1.386, 0.871, 18.599], [2.526, 9.437, 16.704], [2.982, 2.408, 18.29], [6.373, 4.833, 20.546], [6.373, 7.359, 20.352], [6.378, 2.395, 18.276], [8.066, 6.296, 18.634], [1.033, 6.199, 18.739], [4.065, 5.827, 14.58], [8.123, 0.701, 20.837], [1.121, 5.952, 20.834], [4.656, 3.575, 18.091], [10.391, 6.127, 14.094], [8.122, 2.074, 22.306], [1.123, 0.703, 20.838], [8.545, 8.171, 14.17], [8.124, 5.95, 20.835], [9.875, 7.358, 20.352], [6.372, 8.616, 21.934], [2.873, 10.087, 20.547], [1.226, 3.49, 18.516], [9.763, 8.944, 16.644], [10.182, 4.919, 12.876], [9.926, 0.876, 16.927], [10.13, 7.7, 15.09], [1.731, 7.258, 11.692], [6.541, 9.017, 16.788], [0.887, 10.097, 17.378], [3.608, 8.404, 13.071], [0.787, 1.52, 12.779], [2.804, 9.374, 14.644], [3.44, 2.528, 12.718]]}, "run_times": ["melt and quench of 2 cells with the learned potential PET-MAD, 64 runs (156 atoms): 2,020 to 5,730 s each on 4 vCPUs (AMD EPYC, Intel Xeon).", "r²SCAN relaxation, 128 runs (156 atoms): 102 to 724 s each on 16 vCPUs (AMD EPYC, Intel Xeon).", "HSE06 single point, 4 runs (156 atoms): 364 to 575 s each on 16 vCPUs (AMD EPYC)."]}